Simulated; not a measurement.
{"formula": "CdPaTaO6", "space_group": "P-31c", "property": "band gap", "method": {"name": "HSE06, without phonons or spin–orbit coupling, but for the values that name the coupling", "program": "dft", "known_error": "In our three tests on gaps that end in an empty f level, HSE06 without spin–orbit coupling lay 0 to 1.1 eV above the measured optical gap."}, "notes": ["HSE06's band edges were sought on its k-mesh, at points where the ground state's bands lie at or near their edges, and where its own levels pointed to a narrower gap. So a place that symmetry doesn't fix is usually taken from those bands, and is only rough.", "The change that spin–orbit coupling makes to the gap is from HSE06 made self-consistent with it.", "Coordinates of k are in the reciprocal axes of the conventional cell.", "The remaining notes are on the crystal's structure and ground state.", "Few compounds of Pa have been made, so a missing competing phase is likelier than usual."], "values": {"band_gap_eV": 4.78, "gap_type": "indirect", "valence_top_at": "Γ", "conduction_bottom_at": "near k = (0.65, −0.31, 0.45)", "least_direct_gap_eV": 4.86, "least_direct_gap_at": "near k = (0.65, −0.31, 0.45)", "band_gap_with_spin_orbit_eV": 4.74, "gap_type_with_spin_orbit": "direct, or nearly so", "least_direct_gap_with_spin_orbit_eV": 4.74}, "structure": {"cell": {"a": 5.604, "c": 9.19}, "sites": [["Cd", "2b", 0, 0, 0], ["Pa", "2c", "1/3", "2/3", 0.25], ["Ta", "2d", "2/3", "1/3", 0.25], ["O", "12i", 0.0248, 0.3713, 0.6359]], "relaxed_in": "r²SCAN", "starting_structure": "a calculated one from the Alexandria database"}, "ground_state": {"method": "r²SCAN", "program": "dft", "energy_above_hull_meV_per_atom": 104, "band_gap_eV": 3.66, "band_gap_with_spin_orbit_eV": 3.51, "magnetic_order": "none"}, "run_times": {"this_property": ["HSE06 single point with band energies, 2 runs (18 atoms): 32 s (32 k-points, bands at 3 k-points) and 43 s (18 k-points, bands at 1 k-point) on 16 vCPUs.", "HSE06+SOC single point with band energies (18 atoms, 18 k-points, bands at 1 k-point): 96 s on 16 vCPUs (AMD EPYC).", "Together these used 46 vCPU-minutes."]}}